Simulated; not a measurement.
{"material": "amorphous Mg₀.₉B₀.₁O₀.₇₆N₀.₁₉ on Ge", "family": "amorphous insulators on silicon, germanium and other cubic channels", "design": {"channel": "Ge", "host": "Mg", "guest": "B", "share": 0.1, "nitrogen": 0.2}, "what": "one cell of amorphous Mg₀.₉B₀.₁O₀.₇₆N₀.₁₉", "formula": "Mg62B7N13O53", "method": "Quenched from the melt with the learned potential PET-MAD, which also gave the vibrations, and relaxed with its cell in r²SCAN (our DFT code). The gap with vibrations is from one snapshot, so its difference from the gap at rest is noisy. A gap is at Γ. It passes over one filled level for every 20 anions, and up to as many empty ones that are spread over fewer than ten atoms. The optical permittivity is from r²SCAN in VASP.", "check_against_measurements": {"summary": "This method failed its check, against internal photoemission from one group on 12 channels and photoemission from seven groups on silicon. Between channels, a change in the insulator's conduction edge over the channel's valence edge was 0.68 eV off (root mean square), where 0.5 was allowed and predicting no change gives 0.70. A change of insulator was 0.69 eV off for electrons, against 0.64, and 0.87 for holes, against 0.92. Without silica, both were about twice as far off as predicting no change. Against internal photoemission, the conduction edges of insulators other than silica lay 0.5 eV too low on silicon, on average, and 0.5 eV too high on germanium. Barriers for holes were 0.7 eV too high on average, and Al₂O₃'s and HfO₂'s on silicon 0.9 to 2.3 eV too high. Nine of the alloy channels weren't compared, SiGe among them. The channel's gap, which the barrier for electrons subtracts, is unchecked, as are the density, the permittivity and the bonds.", "properties": {}}, "caveats": ["By our own rule, a cell is partly crystallised if its cations' strongest Bragg peak is over half a perfect crystal's. Glassy ones have 0.15 to 0.4 of it, and some lie between.", "The hybrid's gaps of these glasses can miss those of real films by about 2 eV either way. Silica's is 9.9 eV against a measured 8.9 (Afanas'ev and Stesmans, 2000)."], "quench_ps": 13.8, "partly_crystallised": false, "density_g_cm3": 2.607, "optical_permittivity_zz": 3.027, "gap_ev": {"r2scan": 2.427, "hse06": 3.267, "dielectric_dependent_pbe0": 4.644, "dielectric_dependent_pbe0_with_vibrations": 4.305}, "cations": {"B": {"anions_around": 2.571, "median_bond_angstrom": 1.385}, "Mg": {"anions_around": 4.242, "median_bond_angstrom": 2.021}}, "largest_force_left_ev_angstrom": 0.061, "structure_from_learned_potential": {"lattice_angstrom": [[11.87, 0.0, 0.0], [0.0, 11.87, 0.0], [0.0, 0.0, 11.87]], "sites_fractional": [["Mg", 0.0054, 0.0248, 0.9938], ["Mg", 0.877, 0.2778, 0.9159], ["B", 0.6441, 0.6441, 0.1722], ["N", 0.2614, 0.2382, 0.4802], ["B", 0.1252, 0.9871, 0.3971], ["Mg", 0.8534, 0.6891, 0.3205], ["Mg", 0.8595, 0.6475, 0.8406], ["Mg", 0.3439, 0.8456, 0.7989], ["O", 0.8674, 0.1052, 0.9347], ["O", 0.467, 0.3258, 0.0754], ["Mg", 0.4627, 0.9902, 0.241], ["Mg", 0.1033, 0.7847, 0.9105], ["Mg", 0.2988, 0.8611, 0.3266], ["O", 0.2017, 0.7235, 0.3364], ["O", 0.345, 0.3549, 0.7162], ["Mg", 0.7061, 0.4717, 0.8762], ["Mg", 0.6799, 0.8413, 0.172], ["O", 0.1189, 0.7478, 0.5544], ["Mg", 0.1581, 0.0974, 0.1699], ["B", 0.2772, 0.8079, 0.1095], ["N", 0.3723, 0.8543, 0.1501], ["O", 0.9734, 0.7592, 0.2353], ["O", 0.4667, 0.564, 0.6807], ["O", 0.1386, 0.4499, 0.3775], ["O", 0.6438, 0.1446, 0.0309], ["B", 0.4551, 0.0819, 0.8457], ["Mg", 0.535, 0.6574, 0.5614], ["O", 0.8534, 0.7495, 0.7128], ["O", 0.8011, 0.1246, 0.2455], ["O", 0.8156, 0.3684, 0.554], ["Mg", 0.7516, 0.7367, 0.5678], ["Mg", 0.1155, 0.5529, 0.506], ["O", 0.9366, 0.2805, 0.7599], ["Mg", 0.4559, 0.7184, 0.0338], ["O", 0.4266, 0.7228, 0.4378], ["O", 0.8249, 0.6641, 0.0157], ["O", 0.1931, 0.995, 0.3044], ["Mg", 0.1354, 0.272, 0.3563], ["Mg", 0.2863, 0.7273, 0.5444], ["O", 0.8707, 0.4844, 0.8563], ["O", 0.6233, 0.3694, 0.3752], ["O", 0.5312, 0.4461, 0.8809], ["Mg", 0.8905, 0.2591, 0.4607], ["Mg", 0.3387, 0.993, 0.0304], ["O", 0.9663, 0.8677, 0.9428], ["Mg", 0.2951, 0.4027, 0.4487], ["Mg", 0.4636, 0.4687, 0.1672], ["Mg", 0.9258, 0.225, 0.1879], ["O", 0.7706, 0.0085, 0.4789], ["Mg", 0.1105, 0.6795, 0.1973], ["Mg", 0.0444, 0.7858, 0.3996], ["O", 0.6076, 0.327, 0.6451], ["N", 0.5243, 0.1656, 0.8225], ["O", 0.9981, 0.0803, 0.1482], ["Mg", 0.9632, 0.5148, 0.0007], ["Mg", 0.2059, 0.3119, 0.7993], ["Mg", 0.1392, 0.1509, 0.5705], ["O", 0.9693, 0.9669, 0.6789], ["B", 0.7071, 0.6746, 0.9829], ["Mg", 0.538, 0.1889, 0.1448], ["Mg", 0.7089, 0.9723, 0.6311], ["O", 0.9716, 0.2957, 0.3263], ["Mg", 0.3889, 0.1264, 0.4295], ["O", 0.4635, 0.758, 0.8702], ["O", 0.3782, 0.5656, 0.0589], ["O", 0.2004, 0.1594, 0.7265], ["B", 0.5828, 0.2725, 0.3509], ["N", 0.5432, 0.1727, 0.324], ["O", 0.8947, 0.7416, 0.4708], ["Mg", 0.6899, 0.531, 0.3376], ["Mg", 0.4437, 0.9391, 0.5769], ["O", 0.2444, 0.3324, 0.9585], ["Mg", 0.6596, 0.4215, 0.5333], ["B", 0.1489, 0.5491, 0.8285], ["O", 0.722, 0.3084, 0.8679], ["Mg", 0.9075, 0.7966, 0.0798], ["Mg", 0.3194, 0.2406, 0.0837], ["N", 0.0672, 0.6151, 0.8842], ["O", 0.7001, 0.6971, 0.2619], ["O", 0.1339, 0.4585, 0.7523], ["Mg", 0.5817, 0.1705, 0.6635], ["O", 0.2675, 0.5637, 0.8504], ["N", 0.1895, 0.7594, 0.0624], ["O", 0.0126, 0.9532, 0.3819], ["O", 0.4137, 0.9576, 0.3997], ["Mg", 0.3062, 0.5124, 0.6904], ["Mg", 0.3316, 0.6154, 0.3635], ["N", 0.684, 0.5857, 0.5044], ["O", 0.6067, 0.9282, 0.2827], ["O", 0.8138, 0.9176, 0.1349], ["O", 0.9796, 0.1563, 0.5444], ["Mg", 0.6896, 0.059, 0.3475], ["Mg", 0.8782, 0.894, 0.8005], ["Mg", 0.7049, 0.0986, 0.8618], ["O", 0.4564, 0.1046, 0.5832], ["N", 0.192, 0.2673, 0.1938], ["Mg", 0.5498, 0.8388, 0.4119], ["Mg", 0.4979, 0.4023, 0.7268], ["Mg", 0.7794, 0.0729, 0.0832], ["Mg", 0.9697, 0.4388, 0.7269], ["O", 0.9818, 0.5441, 0.5961], ["O", 0.8614, 0.5265, 0.3336], ["Mg", 0.618, 0.8077, 0.7945], ["Mg", 0.7692, 0.2967, 0.7024], ["Mg", 0.8526, 0.5224, 0.5015], ["Mg", 0.213, 0.5935, 0.0135], ["O", 0.3217, 0.8525, 0.6369], ["O", 0.7442, 0.1308, 0.6911], ["Mg", 0.9113, 0.989, 0.2504], ["O", 0.1615, 0.9956, 0.5057], ["Mg", 0.5779, 0.2794, 0.941], ["O", 0.9474, 0.3376, 0.0541], ["Mg", 0.9233, 0.1289, 0.7035], ["Mg", 0.9281, 0.9997, 0.5185], ["O", 0.2774, 0.5558, 0.5305], ["Mg", 0.147, 0.8943, 0.6452], ["Mg", 0.9743, 0.7075, 0.6163], ["Mg", 0.3784, 0.4346, 0.9495], ["N", 0.6807, 0.6492, 0.8685], ["Mg", 0.2161, 0.0423, 0.8424], ["O", 0.1813, 0.0537, 0.0058], ["N", 0.6252, 0.7095, 0.0713], ["Mg", 0.9952, 0.4525, 0.275], ["O", 0.3654, 0.4702, 0.303], ["Mg", 0.221, 0.4375, 0.2285], ["N", 0.0987, 0.5171, 0.1323], ["Mg", 0.3407, 0.2098, 0.6412], ["Mg", 0.1117, 0.3439, 0.063], ["O", 0.6093, 0.5367, 0.1925], ["N", 0.5988, 0.8332, 0.5922], ["N", 0.383, 0.9995, 0.868], ["O", 0.7157, 0.9369, 0.8039], ["O", 0.3988, 0.0998, 0.1361], ["O", 0.1797, 0.8836, 0.808], ["Mg", 0.5151, 0.6078, 0.8309]]}, "structure_after_r2scan": {"lattice_angstrom": [[11.85, 0.182, -0.098], [0.182, 11.937, 0.104], [-0.098, 0.104, 11.767]], "sites_fractional": [["Mg", 0.0086, 0.0226, 0.9928], ["Mg", 0.8787, 0.2776, 0.9159], ["B", 0.6439, 0.6486, 0.1681], ["N", 0.2612, 0.2355, 0.4815], ["B", 0.1249, 0.9851, 0.3999], ["Mg", 0.854, 0.6894, 0.316], ["Mg", 0.8597, 0.6451, 0.8369], ["Mg", 0.3438, 0.8489, 0.7984], ["O", 0.8695, 0.1048, 0.9304], ["O", 0.4701, 0.3259, 0.0799], ["Mg", 0.458, 0.9845, 0.2403], ["Mg", 0.1036, 0.7859, 0.9092], ["Mg", 0.3026, 0.8553, 0.3315], ["O", 0.2004, 0.7216, 0.3401], ["O", 0.3443, 0.3562, 0.7088], ["Mg", 0.7075, 0.4716, 0.8757], ["Mg", 0.6775, 0.8448, 0.1669], ["O", 0.1161, 0.7502, 0.558], ["Mg", 0.1579, 0.0969, 0.1703], ["B", 0.2759, 0.8077, 0.1107], ["N", 0.3705, 0.8539, 0.151], ["O", 0.9739, 0.7595, 0.2347], ["O", 0.4656, 0.5642, 0.6786], ["O", 0.1382, 0.4474, 0.3778], ["O", 0.6474, 0.1447, 0.0303], ["B", 0.4556, 0.0852, 0.8447], ["Mg", 0.5342, 0.6615, 0.5628], ["O", 0.8521, 0.7518, 0.7107], ["O", 0.8021, 0.1222, 0.2466], ["O", 0.8174, 0.3755, 0.5578], ["Mg", 0.7502, 0.7397, 0.5652], ["Mg", 0.1137, 0.5501, 0.5037], ["O", 0.9359, 0.2773, 0.7597], ["Mg", 0.4528, 0.716, 0.034], ["O", 0.4222, 0.7272, 0.4337], ["O", 0.8264, 0.664, 0.0131], ["O", 0.1913, 0.9907, 0.3063], ["Mg", 0.1382, 0.2708, 0.356], ["Mg", 0.2818, 0.7274, 0.5439], ["O", 0.8722, 0.4818, 0.8564], ["O", 0.6254, 0.3744, 0.3733], ["O", 0.5303, 0.4461, 0.8815], ["Mg", 0.895, 0.2698, 0.4637], ["Mg", 0.3415, 0.9937, 0.0297], ["O", 0.9668, 0.8691, 0.944], ["Mg", 0.296, 0.3994, 0.4544], ["Mg", 0.4666, 0.4671, 0.1724], ["Mg", 0.9255, 0.2229, 0.1905], ["O", 0.7686, 0.9944, 0.4805], ["Mg", 0.1121, 0.6784, 0.1984], ["Mg", 0.0423, 0.7845, 0.4001], ["O", 0.6049, 0.3279, 0.6385], ["N", 0.5218, 0.1698, 0.8212], ["O", 0.9972, 0.0774, 0.1477], ["Mg", 0.9628, 0.5185, 0.0004], ["Mg", 0.2106, 0.3137, 0.7994], ["Mg", 0.1388, 0.1509, 0.5713], ["O", 0.9696, 0.9652, 0.6817], ["B", 0.7073, 0.6749, 0.9779], ["Mg", 0.5441, 0.1853, 0.1483], ["Mg", 0.7051, 0.9702, 0.6318], ["O", 0.9732, 0.2955, 0.3263], ["Mg", 0.3928, 0.1287, 0.4282], ["O", 0.4603, 0.7563, 0.8706], ["O", 0.3777, 0.5648, 0.062], ["O", 0.2008, 0.1636, 0.7278], ["B", 0.5862, 0.2773, 0.3535], ["N", 0.5475, 0.1779, 0.3302], ["O", 0.8946, 0.7334, 0.4688], ["Mg", 0.6897, 0.5367, 0.3359], ["Mg", 0.4405, 0.9376, 0.5772], ["O", 0.2482, 0.3335, 0.96], ["Mg", 0.6592, 0.428, 0.5325], ["B", 0.1445, 0.5491, 0.8273], ["O", 0.7216, 0.3093, 0.8661], ["Mg", 0.9057, 0.7957, 0.0771], ["Mg", 0.3242, 0.2413, 0.0875], ["N", 0.0641, 0.6199, 0.8798], ["O", 0.6991, 0.7001, 0.2588], ["O", 0.1294, 0.4566, 0.7567], ["Mg", 0.5812, 0.1729, 0.661], ["O", 0.265, 0.5612, 0.85], ["N", 0.1901, 0.7573, 0.0636], ["O", 0.0124, 0.9511, 0.3859], ["O", 0.4142, 0.9589, 0.3997], ["Mg", 0.3057, 0.5153, 0.6912], ["Mg", 0.3322, 0.612, 0.3681], ["N", 0.6824, 0.5909, 0.5025], ["O", 0.6066, 0.9298, 0.2808], ["O", 0.8127, 0.9167, 0.1341], ["O", 0.9766, 0.1561, 0.5465], ["Mg", 0.6906, 0.0571, 0.3477], ["Mg", 0.8769, 0.8923, 0.8008], ["Mg", 0.7047, 0.097, 0.8614], ["O", 0.4589, 0.1014, 0.5843], ["N", 0.1953, 0.2646, 0.1953], ["Mg", 0.5512, 0.8409, 0.413], ["Mg", 0.4971, 0.401, 0.7264], ["Mg", 0.7859, 0.0734, 0.0821], ["Mg", 0.9669, 0.4339, 0.7242], ["O", 0.9832, 0.5433, 0.5961], ["O", 0.8612, 0.527, 0.3315], ["Mg", 0.6156, 0.8074, 0.7911], ["Mg", 0.768, 0.295, 0.7015], ["Mg", 0.8521, 0.5297, 0.5008], ["Mg", 0.2118, 0.5934, 0.0126], ["O", 0.3204, 0.8499, 0.6356], ["O", 0.7436, 0.1296, 0.6893], ["Mg", 0.9135, 0.9837, 0.2499], ["O", 0.1611, 0.997, 0.5094], ["Mg", 0.5791, 0.2797, 0.9414], ["O", 0.9474, 0.3354, 0.0568], ["Mg", 0.9236, 0.1261, 0.7084], ["Mg", 0.9261, 0.0028, 0.5202], ["O", 0.2757, 0.5564, 0.5295], ["Mg", 0.1429, 0.8937, 0.6472], ["Mg", 0.9751, 0.705, 0.6187], ["Mg", 0.3797, 0.4364, 0.9537], ["N", 0.6804, 0.6466, 0.8637], ["Mg", 0.2158, 0.0445, 0.8421], ["O", 0.1817, 0.0528, 0.0058], ["N", 0.6256, 0.7135, 0.0651], ["Mg", 0.9941, 0.4512, 0.2711], ["O", 0.3667, 0.4673, 0.3076], ["Mg", 0.2228, 0.4349, 0.2301], ["N", 0.0983, 0.5167, 0.1306], ["Mg", 0.3413, 0.2076, 0.6421], ["Mg", 0.1127, 0.3432, 0.0631], ["O", 0.6076, 0.5431, 0.19], ["N", 0.5953, 0.8327, 0.5947], ["N", 0.3857, 0.0021, 0.8653], ["O", 0.7128, 0.9357, 0.8053], ["O", 0.4056, 0.0986, 0.1331], ["O", 0.1806, 0.8873, 0.8106], ["Mg", 0.5135, 0.608, 0.8297]]}, "run_times": ["r²SCAN and HSE06 on the channel's crystal in our DFT code (8 atoms): 44 s on 16 vCPUs (Intel Xeon).", "melt, quench and vibrations of the glass with PET-MAD, 6 runs (135 atoms): 2,347 to 3,292 s each on 4 vCPUs (AMD EPYC, Intel Xeon).", "r²SCAN relaxation of the glass in our DFT code, 6 runs (135 atoms): 125 to 458 s each on 16 vCPUs (AMD EPYC, Intel Xeon).", "levels of the glass in our DFT code, once with HSE06 and twice with dielectric-dependent PBE0, 6 runs (135 atoms): 341 to 858 s each on 16 vCPUs (AMD EPYC, Intel Xeon).", "melt and quench of the insulator on the channel with PET-MAD, 10 runs (271 atoms): 1,318 to 2,472 s each on 16 vCPUs (AMD EPYC).", "r²SCAN relaxation of the stack in our DFT code, 10 runs (271 atoms): 247 to 940 s each on 16 vCPUs (AMD EPYC, Intel Xeon)."]}